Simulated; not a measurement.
{"formula": "MnPd6Au3", "space_group": "Pbam", "property": "Mössbauer parameters", "of": {"nucleus": "197Au"}, "method": {"name": "r²SCAN", "program": "dft", "known_error": "Those of linear gold(I) were 11 to 38% too small, and those of square-planar gold(III) up to 1.9 mm/s off, most of all where the measured one is near zero. These runs use the DFT code's usual PAW data, as the ground state did."}, "notes": ["The hyperfine field rests on the calculated magnetic order, leaves out its orbital and dipolar parts, which can be as large, and isn't given as a value. It has hardly been tested at this nucleus, and may be several times off.", "Spin–orbit coupling is left out, which can move the gradients at and beside Au. In our tests it moved some heavy elements' by next to nothing, and Bi's in Bi₂Se₃ by over half.", "The gradients are those of the magnetic state, whose order, uneven filling of the orbitals or slight distortion can give a site a gradient or an asymmetry that the structure's symmetry forbids.", "Where the asymmetry is near 1, the signs and Vzz's axis say little.", "The remaining notes are on the crystal's structure and ground state.", "r²SCAN can give a metal moments that are too large, or that the real one lacks, and can choose the wrong order."], "values": {"sites": {"Au1": {"isomer_shift_mm_per_s": null, "quadrupole_splitting_mm_per_s": -1.45, "Vzz_1e21_V_per_m2": -12.2, "asymmetry": 0.86, "Vzz_axis": "at 32° to its shortest bond (to Pd)", "contact_hyperfine_field_T": null}, "Au2": {"isomer_shift_mm_per_s": null, "quadrupole_splitting_mm_per_s": -0.29, "Vzz_1e21_V_per_m2": -2.72, "asymmetry": 0.07, "Vzz_axis": "along c (towards a neighbouring Au)", "contact_hyperfine_field_T": null}}}, "structure": {"cell": {"a": 4.802, "b": 22.787, "c": 2.873}, "sites": [["Mn", "2a", 0, 0, 0], ["Pd", "4g", 0.1571, 0.4024, 0], ["Pd", "4g", 0.1888, 0.6975, 0], ["Pd", "4h", 0.1509, 0.0956, 0.5], ["Au", "2d", 0, 0.5, 0.5], ["Au", "4h", 0.1885, 0.8018, 0.5]], "relaxed_in": "r²SCAN", "starting_structure": "a calculated one from the Alexandria database"}, "ground_state": {"method": "r²SCAN", "program": "dft", "energy_above_hull_meV_per_atom": 46, "magnetic_order": "antiferromagnetic"}, "notes_on_the_results": {"notes": ["The parameters are for atoms at rest. Velocities are for the γ ray of 77.3 keV. The splitting has the sign of eQVzz, for the ground level's tabulated quadrupole moment Q of +547 mb (Stone, IAEA, INDC(NDS)-0833, 2021). A site's number counts its element's sites in the structure's order.", "At Au1 the isomer shift comes out as +1.89 mm/s.", "At Au1 the calculation gives a contact hyperfine field of zero.", "At Au2 the isomer shift comes out as +0.69 mm/s.", "At Au2 the calculation gives a contact hyperfine field of zero.", "By Löwdin's projections in the DFT code, Au1's d orbitals hold 9.70 electrons, and dxy + dx²−y² − (dxz + dyz)/2 − dz² is 0.00, with z along the axis of Vzz; Au2's d orbitals hold 9.73 electrons, and dxy + dx²−y² − (dxz + dyz)/2 − dz² is +0.01, with z along the axis of Vzz. These counts move charge from anions to cations, so they compare only between sites with like neighbours, and to about 0.03 electron. A positive imbalance makes Vzz more positive, but uneven p orbitals, which aren't counted, often outweigh it.", "The isomer shift is against a source in Pt, from the density at the nucleus by a straight line that is fitted to the measured shifts of 12 sites. It misses those by nearly a fifth of their range, so the shift isn't given as a value."]}, "run_times": {"this_property": ["r²SCAN single point with electric field gradients, 3 runs (40 atoms, 180 k-points, spin-polarised): 4.2 to 8.6 min each on 16 vCPUs (Intel Xeon), summing to 18 min.", "r²SCAN search for the lowest filling of the orbitals with electric field gradients (40 atoms, 180 k-points, spin-polarised): 11 min on 16 vCPUs (Intel Xeon).", "r²SCAN single point with electric field gradients on a coarser k-mesh as a check (40 atoms, 84 k-points, spin-polarised): 5.8 min on 16 vCPUs (Intel Xeon).", "r²SCAN single point (40 atoms, 160 k-points, spin-polarised): 10 min on 16 vCPUs (Intel Xeon).", "Together these used 12 vCPU-hours."]}}